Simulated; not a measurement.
{"formula": "Ca4Mn3O3(BO3)3(CO3)", "space_group": "P6_3", "property": "electric field gradients and quadrupole couplings", "method": {"name": "r²SCAN+U (U = 1.7 eV on Mn)", "program": "dft", "known_error": "In our tests on 74 crystals, none a known magnet or with a U, 83 quadrupole couplings lay typically 10% from the measured ones, but small ones can be far off, and in four salts with nearly degenerate d orbitals Fe's Mössbauer splittings were mostly 1.6 to 3 times too large."}, "notes": ["The gradients are for atoms at rest. Vzz is the tensor's principal value of largest size. A coupling is the size of eQVzz/h, for the isotope's tabulated quadrupole moment Q (Stone, IAEA, INDC(NDS)-0833, 2021). A site's number counts its element's sites in the structure's order.", "The gradients are those of the magnetic state, whose order, uneven filling of the orbitals or slight distortion can give a site a gradient or an asymmetry that the structure's symmetry forbids. Where it makes a site's atoms differ, the largest is given. An NQR line leaves out the hyperfine field of that order, which would split it.", "The remaining notes are on the crystal's structure and ground state.", "In our tests on oxides, the gap in r²SCAN with a U missed measured ones by 0.5 eV on average, and was about as often too wide as too narrow.", "r²SCAN+U can choose the wrong magnetic order, or give one to a crystal that really has none."], "caution": "Some of these results are doubtful; see the notes after them.", "values": {"sites": {"Ca1": {"Vzz_1e21_V_per_m2": 3.38, "asymmetry": 0.0, "isotope": "43Ca", "quadrupole_coupling_size_MHz": 3.33, "highest_NQR_line_MHz": 0.715}, "Ca2": {"Vzz_1e21_V_per_m2": -2.11, "asymmetry": 0.48, "isotope": "43Ca", "quadrupole_coupling_size_MHz": 2.08, "highest_NQR_line_MHz": 0.435}, "Mn": {"Vzz_1e21_V_per_m2": -1.46, "asymmetry": 0.71, "isotope": "55Mn", "quadrupole_coupling_size_MHz": 11.7, "highest_NQR_line_MHz": 3.23}, "B": {"Vzz_1e21_V_per_m2": 2.65, "asymmetry": 0.08, "Vzz_axis": "at right angles to c", "isotope": "11B", "quadrupole_coupling_size_MHz": 2.61, "highest_NQR_line_MHz": 1.3}, "C": {"Vzz_1e21_V_per_m2": 3.16, "asymmetry": 0.0}, "O1": {"Vzz_1e21_V_per_m2": 11.5, "asymmetry": 0.94, "isotope": "17O", "quadrupole_coupling_size_MHz": 7.12, "highest_NQR_line_MHz": 1.9}, "O2": {"Vzz_1e21_V_per_m2": 5.39, "asymmetry": 0.92, "isotope": "17O", "quadrupole_coupling_size_MHz": 3.34, "highest_NQR_line_MHz": 0.894}, "O3": {"Vzz_1e21_V_per_m2": -5.85, "asymmetry": 0.44, "isotope": "17O", "quadrupole_coupling_size_MHz": 3.62, "highest_NQR_line_MHz": 1.05}, "O4": {"Vzz_1e21_V_per_m2": 6.06, "asymmetry": 0.5, "isotope": "17O", "quadrupole_coupling_size_MHz": 3.75, "highest_NQR_line_MHz": 1.08}, "O5": {"Vzz_1e21_V_per_m2": 6.18, "asymmetry": 0.39, "isotope": "17O", "quadrupole_coupling_size_MHz": 3.83, "highest_NQR_line_MHz": 1.12}}}, "structure": {"cell": {"a": 10.61, "c": 5.897}, "sites": [["Ca", "2b", "1/3", "2/3", 0], ["Ca", "6c", 0.132, 0.3017, 0.0039], ["Mn", "6c", 0.0007, 0.5003, 0.7529], ["B", "6c", 0.2175, 0.4482, 0.5029], ["C", "2a", 0, 0, 0.1851], ["O", "6c", 0.0521, 0.1386, 0.6812], ["O", "6c", 0.0835, 0.6848, 0.5006], ["O", "6c", 0.0935, 0.6206, 0.0035], ["O", "6c", 0.1675, 0.4697, 0.2976], ["O", "6c", 0.1711, 0.4737, 0.7083]], "relaxed_in": "r²SCAN+U (U = 1.7 eV on Mn)", "starting_structure": "a calculated one from the Materials Project"}, "ground_state": {"method": "r²SCAN+U", "program": "dft", "energy_above_hull_meV_per_atom": 0, "magnetic_order": "ferromagnetic"}, "notes_on_the_results": {"notes": ["Among the atoms of B, Vzz lies along 6 different directions.", "By Löwdin's projections, B's p orbital along the axis of Vzz holds 0.54 electrons, and the two across it 0.64 each on average. These counts move charge from anions to cations, so they compare only between sites with like neighbours, and to about 0.03 electron. In our tests an imbalance of under 0.2 electron followed the gradient poorly.", "Where the asymmetry is near 1, Vzz's sign and axis say little.", "The remaining notes are on the crystal's structure and ground state.", "The electrons with a U may settle in several states, and this is the lowest that a search found in this cell."]}, "run_times": {"this_property": ["r²SCAN+U single point with electric field gradients (52 atoms, 112 k-points, spin-polarised): 2.3 min on 16 vCPUs (Intel Xeon).", "r²SCAN+U single point (52 atoms, 112 k-points, spin-polarised): 95 s on 16 vCPUs (AMD EPYC).", "Together these used 62 vCPU-minutes."]}}